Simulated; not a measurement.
{"formula": "La5MgS8", "space_group": "I-4", "property": "electric field gradients and quadrupole couplings", "method": {"name": "r²SCAN", "program": "dft", "known_error": "In our tests on 74 crystals, 83 quadrupole couplings of various elements lay typically 10% from the measured ones, and within 25% four times in five, though small ones can be far off."}, "notes": ["The gradients are for atoms at rest. Vzz is the tensor's principal value of largest size. A coupling is the size of eQVzz/h, for the isotope's tabulated quadrupole moment Q (Stone, IAEA, INDC(NDS)-0833, 2021). A site's number counts its element's sites in the structure's order."], "caution": "Some of these results are doubtful; see the notes after them.", "values": {"sites": {"La1": {"Vzz_1e21_V_per_m2": 8.44, "asymmetry": 0.0, "Vzz_axis": "along c", "isotope": "139La", "quadrupole_coupling_size_MHz": 42.1, "highest_NQR_line_MHz": 9.01}, "La2": {"Vzz_1e21_V_per_m2": 9.18, "asymmetry": 0.22, "Vzz_axis": "at right angles to c", "isotope": "139La", "quadrupole_coupling_size_MHz": 45.7, "highest_NQR_line_MHz": 9.75}, "Mg": {"Vzz_1e21_V_per_m2": 2.15, "asymmetry": 0.0, "isotope": "25Mg", "quadrupole_coupling_size_MHz": 10.3, "highest_NQR_line_MHz": 3.1}, "S1": {"Vzz_1e21_V_per_m2": 3.07, "asymmetry": 0.89, "isotope": "33S", "quadrupole_coupling_size_MHz": 5.15, "highest_NQR_line_MHz": 2.89}, "S2": {"Vzz_1e21_V_per_m2": -1.5, "asymmetry": 0.86, "isotope": "33S", "quadrupole_coupling_size_MHz": 2.52, "highest_NQR_line_MHz": 1.4}}}, "structure": {"cell": {"a": 8.642, "c": 8.854}, "sites": [["La", "2a", 0, 0, 0], ["La", "8g", 0.134, 0.2555, 0.6148], ["Mg", "2c", 0, 0.5, 0.25], ["S", "8g", 0.0585, 0.1978, 0.2936], ["S", "8g", 0.0801, 0.3201, 0.9332]], "relaxed_in": "r²SCAN", "starting_structure": "a calculated one from the Alexandria database"}, "ground_state": {"method": "r²SCAN", "program": "dft", "energy_above_hull_meV_per_atom": 69, "magnetic_order": "none"}, "notes_on_the_results": {"notes": ["At Mg, S1 and S2, a coarser mesh of k-points may change the gradient by up to a quarter, or by 0.04 × 10²¹ V/m² where it is small.", "Where the asymmetry is near 1, Vzz's sign and axis say little.", "The remaining notes are on the crystal's structure and ground state.", "The ground state's Fermi level lies about 0.5 eV above a gap of about 2.2 eV, with 1 electron between them for every 14 atoms."]}, "run_times": {"this_property": ["r²SCAN single point with electric field gradients, 2 runs (14 atoms): 12 s (256 k-points) and 21 s (576 k-points) on 16 vCPUs (AMD EPYC)."]}}